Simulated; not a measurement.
{"formula": "Nd3Ga3Ge2O10S3", "space_group": "P-62c", "property": "relaxed structure and ground state", "method": {"name": "PBE", "program": "our DFT code", "in_general": "The crystal is relaxed with density functional theory in our DFT code, a plane-wave PAW code, using PBE, a GGA functional, with spin. DFT starts from a learned potential's guess (PET-MAD or PET-OMat) where that lies near the starting structure, and from the starting structure too where the guess goes far. A few collinear magnetic orders are tried wherever a moment survives, and the relaxation keeps the starting symmetry unless such an order lowers it. All this is at 0 K, for perfectly ordered crystals, without zero-point energy, spin–orbit coupling, a Hubbard U or long-range dispersion forces.", "caveats": ["Holding 4f in the core can leave false steps in formation energy against La and Lu, which keep it in the valence. We haven't measured them in PBE. A frozen 4f shell overstates the lanthanides' contraction. In our r²SCAN tests against measured cells, insulators' volumes were typically 2% too large with Pr or Nd and 1 to 2% too small with Dy to Tm, against 0.5% too large with Y, La or Lu.", "The starting structure is from Yan et al., Dalton Transactions, 2025, doi:10.1039/d5dt01100k, with one misprinted coordinate corrected.", "Our PAW files hold the 4f electrons of Nd in the core, as those of a trivalent ion, so its 4f moments and levels are left out unless a method treats that shell by name."]}, "notes": ["Nd is calculated as trivalent, with its 4f electrons held in the core, so their moment and levels are left out. Its PAW file is pslibrary's, regenerated by Quantum ESPRESSO 7.5's atomic code with an added f projector that was set by agreement with VASP.", "Holding 4f in the core can leave false steps in formation energy against La and Lu, which keep it in the valence. We haven't measured them in PBE. A frozen 4f shell overstates the lanthanides' contraction. In our r²SCAN tests against measured cells, insulators' volumes were typically 2% too large with Pr or Nd and 1 to 2% too small with Dy to Tm, against 0.5% too large with Y, La or Lu."], "structure": {"cell": {"a": 10.174, "c": 7.414}, "sites": [["Nd", "6h", 0.0311, 0.388, 0.25], ["Ga", "6g", 0.8102, 0, 0], ["Ge", "4f", "1/3", "2/3", 0.0054], ["O", "2c", "1/3", "2/3", 0.25], ["O", "6g", 0.1794, 0, 0], ["O", "12i", 0.1577, 0.5041, 0.5374], ["S", "6h", 0.0247, 0.6946, 0.25]], "relaxed_in": "PBE", "starting_structure": "a measured one, from a paper's table", "before_relaxation": {"space_group": "P-62c", "cell": {"a": 10.068, "c": 7.38}, "sites": [["Nd", "6h", 0.0252, 0.3821, 0.25], ["Ga", "6g", 0.8088, 0, 0], ["Ge", "4f", "1/3", "2/3", 0.0101], ["O", "2c", "1/3", "2/3", 0.25], ["O", "6g", 0.1778, 0, 0], ["O", "12i", 0.1594, 0.5029, 0.5357], ["S", "6h", 0.0183, 0.6896, 0.25]]}}, "values": {"volume_Å3_per_atom": 15.82, "density_g_per_cm3": 5.21, "formation_energy_eV_per_atom": -2.099, "band_gap_eV": 3.04, "magnetic_order_without_4f_moments": "none"}, "notes_on_the_results": {"notes": ["Relaxed Nd₃Ga₃Ge₂O₁₀S₃: space group P-62c, 42 atoms in the primitive cell, 15.82 Å³ per atom, 5.21 g/cm³", "Neighbours: Nd has 7 O at 2.35 to 2.96 Å and 2 S at 3.13 and 3.15 Å. Ga has 2 O at 1.88 Å (114° apart) and 2 S at 2.28 Å [GaO₂S₂ tetrahedron, angles 103 to 114°]. Ge has 4 O (3 at 1.75 and 1 at 1.81 Å) [GeO₄, with angles of 100 and 117°]. O1 has 2 Ge at 1.81 Å (180° apart) and 3 Nd at 2.96 Å. O2 has 2 Ga at 1.88 Å (126° apart) and 2 Nd at 2.71 Å. O3 has 1 Ge at 1.75 Å and 2 Nd at 2.35 and 2.46 Å. S has 2 Ga at 2.28 Å (109° apart) and 2 Nd at 3.13 and 3.15 Å. The shortest Ga–Ga distance is 3.35 Å, Nd–Ge 3.47 Å, Ge–Ge 3.63 Å, Nd–Ga 3.66 Å and Nd–Nd 3.75 Å.", "Formation energy: −2.099 eV per atom, from double hcp Nd (space group P6_3/mmc), α-Ga (space group Cmce), Ge (space group Fd-3m), O₂ molecules and orthorhombic S₈ (space group Fddd).", "Magnetism: no moments survive from a start with parallel spins. Nd's 4f moment is left out, since its 4f electrons are held in the core.", "Band gap (PBE): 3.04 eV. Whether it is direct is left open, since the calculated cell is nearly 2 copies of a smaller one, whose bands it folds together."]}, "run_times": {"this_calculation": ["The learned potential PET-OMat, first guess at the structure, which DFT may not use (42 atoms): 10 s on 4 vCPUs (Intel Xeon).", "Our DFT code, PBE single point, 2 runs (42 atoms): 54 s (80 k-points) and 3.1 min (36 k-points, spin-polarised) on 4 vCPUs (AMD EPYC).", "Our DFT code, PBE relaxation (42 atoms, 36 k-points, 9 steps): 1.8 min on 16 vCPUs (AMD EPYC).", "Our DFT code, PBE single point with band energies, 2 runs (42 atoms, 3×3×3 k-mesh): 22 s (bands at 12 k-points) and 97 s (bands at 24 k-points) on 16 vCPUs.", "Together these used 76 vCPU-minutes."]}}